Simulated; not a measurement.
{"formula": "Ag4HfF10", "space_group": "I4/m", "property": "lattice thermal conductivity", "of": {"temperature_K": 300}, "method": {"name": "harmonic phonons by finite displacements in r²SCAN", "program": "Our DFT code for the forces and phonopy 4.13 for the interpolation, with our own scripts for the force constants and sums", "known_error": "In our tests of r²SCAN, 11 of 136 crystals with a measured structure had an imaginary mode, and in 7 crystals whose lowest mode was at 20i to 73i cm⁻¹, VASP's lay within 9 cm⁻¹ of it."}, "notes": ["The electrons are smeared by 0.15 eV, which weakens any anomaly that comes from the Fermi surface.", "The k-points can move a metal's low modes far: in our tests a denser mesh raised one by half in one metal, and made a large imaginary one real in another.", "The spectrum is that of this magnetic state, and weak moments that the real metal lacks could hide an instability.", "Wavevectors q are in the reciprocal axes of the conventional cell.", "The values leave out spin–orbit coupling.", "The remaining notes are on the crystal's structure and ground state.", "Without a U, r²SCAN can turn an insulating oxide or halide with moments into a metal.", "r²SCAN can give a metal moments that are too large, or that the real one lacks, and can choose the wrong order."], "caution": "Some of these results are doubtful; see the notes after them.", "values": {"conductivity_W_per_m_K": null}, "structure": {"cell": {"a": 8.612, "c": 5.404}, "sites": [["Ag", "8h", 0.1968, 0.4114, 0], ["Hf", "2a", 0, 0, 0], ["F", "4d", 0, 0.5, 0.25], ["F", "16i", 0.1146, 0.1649, 0.2274]], "relaxed_in": "r²SCAN", "starting_structure": "a calculated one from the Alexandria database"}, "ground_state": {"method": "r²SCAN", "program": "our DFT code", "energy_above_hull_meV_per_atom": 45, "magnetic_order": "ferromagnetic", "kind_of_order_is_decided_in_this_method": false}, "notes_on_the_results": {"notes": ["No conductivity was calculated, since the Boltzmann equation needs every phonon to be real.", "The imaginary modes weren't calculated again with more k-points, although too few can make one where the bands are steep.", "There are imaginary modes at 4 of the 4 wavevectors that were calculated. The lowest calculated mode is 128i cm⁻¹ at q = (1/2, 0, 1/2). It has 97% of its kinetic energy on F, and moves the atoms mostly perpendicular to c. F moves furthest. So in r²SCAN the crystal would distort at 0 K, but that functional can invent such a mode in a magnetic metal. In our test it gave a stable ferromagnet (hcp Co) a mode of about 250i cm⁻¹ in two codes, where PBEsol has a real one at 266 cm⁻¹.", "The remaining notes are on the crystal's structure and ground state.", "The magnetic order is undecided, since the lowest states are too close to rank with confidence.", "The ground state's Fermi level lies about 0.2 eV below a gap of about 2.6 eV, with 2 holes between them for every 15 atoms."]}, "run_times": {"this_property": ["Our DFT code, r²SCAN single point, 60 runs (spin-polarised): from 13 s (15 atoms, 256 k-points) to 2.5 min (30 atoms, 128 k-points) on 16 vCPUs (AMD EPYC), summing to 86 min.", "phonopy, phonon spectrum and thermal properties from given force constants (15 atoms): 3 s on 4 vCPUs (Intel Xeon).", "phonopy, phonon density of states from given force constants (15 atoms): 2 s on 4 vCPUs (Intel Xeon).", "Together these used 23 vCPU-hours."]}}